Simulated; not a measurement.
{"formula": "Sc2Se3", "space_group": "Fddd", "property": "point defect", "of": {"defect": "N on Se's site", "site": ["Se", "16e", 0.3704, 0.125, 0.125]}, "method": {"name": "HSE06 supercell at one k-point, with the atoms held where r²SCAN left them after a search in PBEsol, and corrected for its size", "program": "VASP 6.6.1, with our DFT code for the band gap and the permittivities, and pydefect 0.10.1 for the correction", "known_error": "Only two deep acceptors' levels were checked, which were 0.06 and 0.13 eV deeper than measured."}, "notes": ["Charges from +1 to −1 were calculated, in a supercell of 60 atoms whose images lie 10.9 Å apart. There, at one mean-value k-point, away from Γ, VASP relaxed nine defect structures with PBEsol, and then, with r²SCAN, the best at each charge that the defect held. A relaxation stops, often at its first step in the second functional, once it is predicted to gain under 4 meV more in the first or 8 meV in the second, and that gain is counted. One that runs out of steps may have up to 50 meV left. The size correction (after Kumagai and Oba) uses a static permittivity of 21 to 22 by axis. Of two sites it is on the one that is lowest at a charge of −1, by 0.03 eV in PBEsol. Its other charges were started only there, and on another site its levels may differ.", "Only the nearest neighbours are listed, so longer bonds may be left out."], "caution": "Some of these results are doubtful; see the notes after them.", "structure": {"origin_choice": 2, "cell": {"a": 7.724, "b": 10.88, "c": 23.077}, "sites": [["Sc", "16g", 0.125, 0.125, 0.042], ["Sc", "16g", 0.125, 0.125, 0.3762], ["Se", "16e", 0.3704, 0.125, 0.125], ["Se", "32h", 0.1198, 0.3722, 0.2066]], "relaxed_in": "r²SCAN", "starting_structure": "a calculated one from the Materials Project"}, "values": {"host_band_gap_eV": 1.46, "stable_charges": [0, -1], "transition_levels": [{"charges": "0/-1", "above_valence_band_eV": null, "below_conduction_band_eV": null}]}, "ground_state": {"method": "r²SCAN", "program": "our DFT code", "energy_above_hull_meV_per_atom": 0, "magnetic_order": "none"}, "notes_on_the_results": {"notes": ["VASP then ran HSE06 on two of the defect's structures and on the perfect cell, with the atoms held. Those are the states that were stable in r²SCAN or might become so, and the hybrid hasn't tested any other charge. The valence-band top is the perfect cell's highest level, moved by r²SCAN's step from its k-point to the true top, and the gap of 1.5 eV is HSE06's by our DFT code.", "A carrier is widely spread in the hybrid. In so small a cell its exchange with itself and the size correction then make its level too deep, so that isn't settled. In our tests such acceptors came out 0.15 to 0.35 eV deeper than measured.", "As the Fermi level rises through the gap, the defect's charge goes from 0 to −1. (0/−1) isn't settled, and came out 0.03 eV above the valence-band top and 1.43 eV below the conduction-band bottom. No positive state was found to be stable in the gap.", "Counting from the valence-band top, the study from r²SCAN's energies, in the same gap, has (0/−1) shallow, about 0.015 eV from the valence-band top by a hydrogen-like model.", "At a charge of −1, it has 4 Sc at 2.14 Å, where Se had 4 Sc at 2.69 to 2.72 Å, and lies 0.6 Å off the site. At a charge of 0, with one unpaired electron, it has 4 Sc at 2.14 Å, where Se had 4 Sc at 2.69 to 2.72 Å, and lies 0.6 Å off the site.", "At a charge of 0 a carrier has a wide orbital, which in so small a cell gains up to 0.09 eV too much by exchange with itself, so it may be bound that much less.", "The remaining notes are on the crystal's structure and ground state.", "At its size, the gap in r²SCAN is typically 20 to 40% too narrow, by our tests, and can be under half the real one."]}, "run_times": {"this_property": ["Our DFT code, r²SCAN single point (20 atoms, 25 k-points): 17 s on 4 vCPUs (Intel Xeon Platinum 8488C).", "Our DFT code, HSE06 single point (20 atoms, 32 k-points): 48 min on 32 vCPUs (AMD EPYC).", "Our DFT code, r²SCAN single point with band energies (20 atoms, 63 k-points, bands at 4 k-points): 27 s on 4 vCPUs (AMD EPYC).", "Our DFT code, r²SCAN DFPT Γ-point phonons, permittivity and Born charges with their ground state (20 atoms, 48 k-points, further k-points of its own for the field's response): 8 s on one H100 GPU.", "pydefect, finite-size charge corrections, 9 runs: 2 to 4 s each on 4 vCPUs, summing to 28 s.", "Its runs, timed or not, include those on the perfect crystal, and the semilocal search for the defect's structures."]}}